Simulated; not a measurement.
{"formula": "Ti(IO3)4", "space_group": "P-1", "property": "phonon spectrum", "method": {"name": "harmonic phonons by finite displacements in r²SCAN+rVV10", "program": "The DFT code for the forces and phonopy 4.13 for the interpolation, with our own scripts for the force constants and sums", "known_error": "In our tests of r²SCAN on insulators without moments, the highest optical frequency at Γ, without any longitudinal shift, was typically 1.3% from the measured one (91 crystals) and the entropy at 298 K 1.2% (62), with nine in ten within about 6 and 4%, but one soft polar mode was 30% too low."}, "notes": ["The force constants are from frozen waves at 8 distinct wavevectors, on a superlattice that is at least 10 Å across.", "The LO–TO splitting is from Born charges and ε∞ found by perturbation theory with r²SCAN.", "The optical frequencies at Γ are without the shift of the longitudinal modes.", "The sums over the modes are given whether or not the crystal survives to each temperature, and leave out anharmonicity and thermal expansion.", "An instability between the calculated wavevectors could be missed, as could a weak one to a uniform strain.", "The Debye temperature is that of a Debye spectrum with the same mean frequency, and can lie far from the usual one, which rests on the sound waves.", "Wavevectors q are in the reciprocal axes of the conventional cell.", "The values leave out spin–orbit coupling.", "The remaining notes are on the crystal's structure and ground state.", "The gap in r²SCAN+rVV10 is typically 20 to 30% too narrow, by our tests."], "caution": "Some of these results are doubtful; see the notes after them.", "structure": {"cell": {"a": 5.387, "b": 6.644, "c": 7.363, "alpha": 88.67, "beta": 74.14, "gamma": 77.03}, "sites": [["Ti", "1a", 0, 0, 0], ["I", "2i", 0.0836, 0.3094, 0.323], ["I", "2i", 0.4813, 0.2691, 0.773], ["O", "2i", 0.0536, 0.7309, 0.8767], ["O", "2i", 0.138, 0.4322, 0.6178], ["O", "2i", 0.2363, 0.89, 0.1492], ["O", "2i", 0.3035, 0.0588, 0.8007], ["O", "2i", 0.3445, 0.7846, 0.4702], ["O", "2i", 0.3651, 0.3947, 0.1794]], "relaxed_in": "r²SCAN+rVV10", "starting_structure": "a calculated one from the Open Quantum Materials Database"}, "values": {"has_imaginary_modes": false, "highest_frequency_cm-1": 882, "optical_frequencies_at_gamma_cm-1": [53, 62, 72, 79, 89, 97, 116, 123, 126, 133, 142, 164, 171, 180, 185, 193, 224, 227, 234, 239, 246, 270, 283, 299, 314, 334, 341, 345, 360, 370, 387, 398, 428, 445, 491, 497, 612, 633, 645, 683, 695, 707, 723, 782, 808, 837, 839, 867], "highest_longitudinal_frequency_at_gamma_cm-1": 869, "frequencies_at_zone_boundary_cm-1": {"q = (0, 0, 1/2)": [30, 50, 54, 56, 62, 64, 78, 88, 94, 106, 116, 131, 137, 147, 165, 165, 179, 186, 200, 213, 235, 240, 251, 261, 283, 296, 316, 328, 336, 340, 348, 362, 375, 401, 407, 422, 475, 484, 501, 628, 642, 655, 657, 693, 727, 769, 814, 814, 841, 847, 868], "q = (0, 1/2, 1/2)": [37, 43, 50, 57, 80, 80, 89, 89, 94, 103, 106, 124, 139, 142, 164, 169, 175, 182, 187, 211, 218, 233, 236, 264, 269, 299, 315, 327, 336, 340, 350, 356, 374, 380, 409, 415, 462, 497, 530, 601, 642, 643, 694, 704, 729, 733, 794, 825, 839, 845, 872], "q = (1/2, 0, 0)": [37, 52, 70, 78, 85, 86, 98, 99, 109, 112, 116, 136, 151, 154, 158, 169, 183, 197, 207, 209, 235, 240, 243, 266, 273, 280, 293, 320, 320, 334, 353, 370, 370, 387, 410, 428, 450, 500, 500, 609, 649, 680, 690, 698, 742, 745, 788, 824, 835, 852, 879], "q = (0, 1/2, 0)": [43, 43, 57, 60, 61, 79, 83, 86, 91, 107, 112, 135, 138, 152, 155, 160, 176, 191, 197, 204, 232, 236, 253, 257, 257, 301, 322, 331, 335, 340, 347, 366, 374, 395, 421, 427, 448, 484, 538, 616, 643, 656, 691, 695, 727, 775, 795, 798, 827, 850, 868], "q = (1/2, 1/2, 1/2)": [54, 56, 61, 62, 81, 84, 89, 103, 103, 119, 129, 136, 149, 150, 160, 172, 188, 194, 212, 213, 236, 246, 247, 248, 278, 279, 282, 321, 322, 332, 345, 361, 369, 386, 409, 437, 448, 490, 505, 620, 648, 681, 683, 689, 737, 744, 784, 814, 837, 853, 869], "q = (1/2, 0, 1/2)": [58, 68, 76, 76, 80, 83, 84, 101, 111, 111, 128, 138, 147, 150, 158, 162, 180, 198, 204, 222, 236, 241, 260, 265, 272, 283, 284, 318, 329, 330, 350, 365, 375, 376, 430, 434, 452, 493, 504, 634, 652, 674, 679, 703, 739, 746, 786, 808, 832, 859, 874], "q = (1/2, 1/2, 0)": [61, 61, 65, 68, 72, 76, 87, 101, 110, 117, 125, 133, 144, 162, 169, 173, 181, 186, 205, 222, 241, 246, 258, 271, 278, 281, 288, 317, 329, 329, 350, 367, 370, 398, 417, 426, 456, 470, 509, 643, 645, 660, 681, 699, 731, 744, 790, 823, 840, 849, 870]}, "dispersion_cm-1": {"(ζ, 0, 0)": {"ζ = 0": [0, 0, 0, 53, 62, 72, 84, 97, 101, 117, 123, 127, 133, 144, 171, 171, 180, 193, 194, 224, 232, 239, 242, 263, 273, 293, 314, 333, 333, 345, 358, 370, 382, 387, 398, 428, 462, 491, 506, 618, 645, 683, 692, 695, 708, 773, 782, 823, 839, 867, 869], "ζ = 1/4*": [31, 48, 66, 71, 79, 83, 87, 97, 102, 108, 123, 126, 141, 149, 162, 180, 183, 196, 210, 212, 222, 238, 244, 266, 273, 285, 305, 315, 334, 343, 352, 369, 372, 381, 416, 431, 450, 497, 504, 613, 647, 679, 691, 697, 722, 761, 788, 825, 838, 854, 879], "ζ = 1/2": [37, 52, 70, 78, 85, 86, 98, 99, 109, 112, 116, 136, 151, 154, 158, 169, 183, 197, 207, 209, 235, 240, 243, 266, 273, 280, 293, 320, 320, 334, 353, 370, 370, 387, 410, 428, 450, 500, 500, 609, 649, 680, 690, 698, 742, 745, 788, 824, 835, 852, 879]}, "(0, ζ, 0)": {"ζ = 0": [0, 0, 0, 53, 62, 72, 80, 93, 97, 116, 123, 126, 133, 151, 165, 171, 180, 192, 193, 224, 233, 238, 239, 248, 270, 298, 314, 333, 335, 345, 354, 366, 370, 387, 398, 428, 447, 491, 539, 624, 645, 665, 683, 695, 722, 779, 782, 808, 839, 842, 867], "ζ = 1/4*": [26, 29, 37, 49, 67, 77, 82, 90, 97, 104, 117, 133, 138, 152, 159, 169, 180, 186, 196, 212, 232, 237, 246, 254, 265, 300, 318, 331, 335, 342, 354, 363, 373, 395, 407, 428, 447, 488, 539, 620, 644, 659, 688, 695, 725, 777, 788, 805, 831, 848, 867], "ζ = 1/2": [43, 43, 57, 60, 61, 79, 83, 86, 91, 107, 112, 135, 138, 152, 155, 160, 176, 191, 197, 204, 232, 236, 253, 257, 257, 301, 322, 331, 335, 340, 347, 366, 374, 395, 421, 427, 448, 484, 538, 616, 643, 656, 691, 695, 727, 775, 795, 798, 827, 850, 868]}, "(0, 0, ζ)": {"ζ = 0": [0, 0, 0, 53, 62, 72, 79, 97, 110, 117, 123, 132, 133, 150, 168, 171, 180, 187, 193, 224, 232, 236, 239, 270, 282, 293, 314, 321, 333, 345, 359, 362, 370, 387, 401, 428, 472, 491, 497, 628, 634, 645, 683, 695, 719, 782, 802, 819, 839, 848, 867], "ζ = 1/4*": [17, 31, 41, 55, 62, 70, 76, 92, 105, 109, 121, 132, 138, 147, 164, 171, 179, 182, 198, 219, 234, 237, 246, 266, 283, 293, 318, 321, 335, 344, 354, 360, 373, 396, 403, 425, 474, 488, 500, 628, 638, 646, 674, 693, 723, 775, 807, 818, 840, 848, 867], "ζ = 1/2": [30, 50, 54, 56, 62, 64, 78, 88, 94, 106, 116, 131, 137, 147, 165, 165, 179, 186, 200, 213, 235, 240, 251, 261, 283, 296, 316, 328, 336, 340, 348, 362, 375, 401, 407, 422, 475, 484, 501, 628, 642, 655, 657, 693, 727, 769, 814, 814, 841, 847, 868]}}, "density_of_states": {"bin_width_cm-1": 50, "percent_of_modes": [3, 13, 10, 10, 8, 7, 8, 6, 5, 3, 2, 0, 4, 5, 4, 3, 5, 3]}, "mean_frequency_cm-1": 353, "mean_frequency_by_element_cm-1": {"Ti": 296, "I": 192, "O": 412}, "debye_temperature_of_the_mean_frequency_K": 677, "widest_gap_cm-1": 59, "branch_groups": [{"branches": 39, "range_cm-1": [0, 542], "kinetic_energy_percent": {"O": 64, "I": 28}}, {"branches": 12, "range_cm-1": [601, 882], "kinetic_energy_percent": {"O": 91}}], "zero_point_energy_meV_per_atom": 65.7, "vibrational_free_energy_meV_per_atom": {"50 K": 65, "100 K": 63, "200 K": 50, "298 K": 31, "600 K": -66, "1000 K": -249}, "vibrational_entropy_J_per_K_mol_atoms": {"50 K": 2.6, "100 K": 7.3, "200 K": 15.9, "298 K": 22.9, "600 K": 37.7, "1000 K": 49.8}, "isochoric_heat_capacity_J_per_K_mol_atoms": {"50 K": 4.5, "100 K": 9.4, "200 K": 15.6, "298 K": 19.0, "600 K": 23.0, "1000 K": 24.2}, "isochoric_specific_heat_at_298_K_J_per_g_K": 0.433, "mean_on_site_force_constant_N_per_m": {"Ti": 308, "I": 558, "O": 218}, "rms_displacement_along_one_axis_at_298_K_Å": null, "rms_displacement_along_one_axis_at_0_K_Å": null, "rms_displacement_by_axis_at_298_K_Å": null}, "ground_state": {"method": "r²SCAN+rVV10", "program": "dft", "energy_above_hull_meV_per_atom": 0, "magnetic_order": "none"}, "notes_on_the_results": {"notes": ["No mode is imaginary at the wavevectors that were calculated. Between them the interpolation dips to 27i cm⁻¹ in a few modes, which is probably its own error. Calculated directly at q = (1/5, −1/5, 1/5), where it gave 24i, the lowest mode is 26 cm⁻¹.", "The zone's boundary is listed only where a wave doubles the cell. The softest mode there has 59% of its kinetic energy on I, 30% on O and 11% on Ti.", "The displacements are unsettled and may be far off, and the sums at 50 to 200 K are less sure than the rest, since they rest on the longest waves, which the interpolation makes too soft.", "The dispersion's lines are in the reciprocal axes of the conventional cell, and run from Γ up to the wave that doubles the primitive cell. A point with * is interpolated, which is least sure for the lowest branches, and can make a real mode imaginary. At ζ = 0 the longitudinal modes have their shift for that direction. Here the interpolation may well make the lowest modes too soft."]}, "run_times": {"this_property": ["r²SCAN+rVV10 single point, 271 runs: from 6 s (17 atoms, 96 k-points) to 2.3 min (85 atoms, 18 k-points) on 16 vCPUs, summing to 2.6 h.", "r²SCAN DFPT permittivity and Born charges with their ground state (17 atoms, 75 k-points, further k-points of its own for the field's response): 21 s on 16 vCPUs (AMD EPYC).", "phonopy, phonon spectrum and thermal properties from given force constants (17 atoms): 23 s on 4 vCPUs (Intel Xeon).", "phonopy, phonon density of states from given force constants (17 atoms): 8 s on 4 vCPUs (Intel Xeon).", "phonopy, phonon dispersion from given force constants (17 atoms): 2 s on 4 vCPUs (Intel Xeon).", "Together these used 42 vCPU-hours."]}}